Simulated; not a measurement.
{"material": "a (101) superlattice of rutile TiO₂ and SnO₂, with 2 and 2 planes of cations in turn, stress-free", "wanted": "its energy against competing phases", "series": ["a (hkl) superlattice of rutile TiO₂ and SnO₂, with 2 and 2 planes of cations in turn, stress-free: the layers' plane changes", "a (101) superlattice of rutile TiO₂ and SnO₂, stress-free: the number of planes of each changes", "a (101) superlattice of rutile TiO₂ and another oxide, with 2 and 2 planes of cations in turn, stress-free: that oxide changes"], "method": "Plane-wave PAW DFT in VASP 6.6.1 (a patched build, r10), at 0 K and without spin, in a neutral periodic cell, Ti₈Sn₈O₃₂. It has a cutoff of 600 eV, mostly the GW potentials, a correction for Pulay stress, and 32 k-points, moved a quarter of a step off Γ. The learned potential PET-MAD searched for distortions from 34 shaken starts, and PBEsol relaxed its lowest minimum. Each functional relaxed the atoms and the lattice itself, and went on downhill wherever a vibration at Γ was unstable, alone or with a strain, whose stiffness was taken from the learned potential. So only distortions with this cell's period were tried. Each other phase has its own search and relaxations, in a cell and on a k-mesh of its own. HSE06's energies are for the r²SCAN+rVV10 structures, as PBEsol's on a fine k-mesh plus the hybrid's change from it on a coarse one.", "definitions": "A formula unit is that of the undoped host, TiO₂, with its share of any added or missing atoms. Energies have no zero-point or thermal part, and no surfaces. A cell's framework is the bonds of the cations on Ti's sites, up to 1.3 times each one's mean length. The cell counts as its phase while it keeps most of the ideal framework's bonds, gains few others, and keeps roughly its shape, so it may be tilted, distorted, or rebuilt around a dopant. Coordinations are Hoppe's effective ones. Other compounds of these elements, which weren't tried, may lie lower.", "known_errors": ["Against measurements, where the first method is judged by marks that were set beforehand.", "The enthalpy from undoped rutile to anatase, brookite and α-PbO₂-type TiO₂, in r²SCAN+rVV10, PBEsol, the LDA and HSE06: 3 changes are off by 169%, 287%, 240% and 305% of their mean size (mark 50%); the sign is right in 0, 0, 0 and 0 of 3 (mark 100%). That misses.", "No superlattice has a check against measurements.", "No energy of splitting has a check against measurements.", "In four cases, finer k-meshes moved these energies by up to 1.5 meV per formula unit (6% of that difference), and HSE06's by up to 4 meV (1% of that one).", "The learned potential slightly favours polar forms. Of the first 135 cells that were searched again from another seed, two ended lower, by 1 and 4 meV per formula unit. "], "a_formula_unit_could_split_into": {"rutile TiO₂": 0.5, "rutile SnO₂": 0.5}, "its energy over the compounds into which it could split, in meV per formula unit": {"r²SCAN+rVV10": 58.9, "PBEsol": 58.8, "LDA": 69.2, "HSE06": 55.6, "methods_agree_on_the_sign": "yes"}, "each_phase_in_r²SCAN+rVV10": {"rutile": {"space_group": "P2_1/c", "a_b_c_A": [4.678, 4.682, 3.087], "volume_per_formula_unit_A3": 33.8, "mean_bond_A_and_coordination": {"Ti": [1.948, 5.5], "Sn": [2.051, 6.0]}, "framework's_bonds": {"ideal": 96, "lost": 0, "new": 0}, "largest_shift_from_an_ideal_site_A": 0.18, "HSE06_gap_eV": 4.01}, "rutile TiO₂": {"space_group": "P4_2/mnm", "a_b_c_A": [4.584, 4.584, 2.951], "volume_per_formula_unit_A3": 31.0, "mean_bond_A_and_coordination": {"Ti": [1.954, 6.0]}, "framework's_bonds": {"ideal": 48, "lost": 0, "new": 0}, "largest_shift_from_an_ideal_site_A": 0.0, "HSE06_gap_eV": 3.4}, "rutile SnO₂": {"space_group": "P4_2/mnm", "a_b_c_A": [4.747, 4.747, 3.201], "volume_per_formula_unit_A3": 36.07, "mean_bond_A_and_coordination": {"Sn": [2.061, 6.0]}, "framework's_bonds": {"ideal": 48, "lost": 0, "new": 0}, "largest_shift_from_an_ideal_site_A": 0.01, "HSE06_gap_eV": 2.91}}, "run_times": ["a search with the learned potential PET-MAD, 3 runs (24 to 48 atoms): 56 to 165 s each on 16 vCPUs (AMD EPYC).", "PBEsol relaxation in VASP, 2 runs (48 atoms): 2,846 to 4,217 s each on 32 vCPUs (AMD EPYC).", "PBEsol forces on displaced atoms in VASP, 21 runs (48 atoms): 1,933 to 4,680 s each on 32 vCPUs (AMD EPYC, Intel Xeon).", "a relaxation in VASP, with no result as it passed its time limit: 7,204 s on 32 vCPUs (Intel Xeon).", "r²SCAN+rVV10 relaxation in VASP, 2 runs (48 atoms): 4,559 to 5,192 s each on 32 vCPUs (AMD EPYC, Intel Xeon).", "PBEsol permittivity and Born charges by perturbation theory in VASP, 2 runs (48 atoms): 24,150 to 41,315 s each on 32 vCPUs (Intel Xeon).", "r²SCAN+rVV10 forces on displaced atoms in VASP, 8 runs (48 atoms): 3,287 to 4,287 s each on 32 vCPUs (AMD EPYC, Intel Xeon).", "perturbation theory in VASP, with no result as it passed its time limit: 32,404 s on 32 vCPUs (Intel Xeon).", "a relaxation under constant forces in VASP, with no result as it passed its time limit: 7,204 s on 32 vCPUs (Intel Xeon).", "r²SCAN+rVV10 relaxation under constant forces in VASP (48 atoms): 8,454 s on 32 vCPUs (Intel Xeon).", "r²SCAN+rVV10 levels on a fine mesh in VASP (48 atoms): 715 s on 32 vCPUs (AMD EPYC).", "PBEsol relaxation under constant forces in VASP (48 atoms): 2,449 s on 32 vCPUs (AMD EPYC).", "PBEsol levels on a fine mesh in VASP, 2 runs (48 atoms): 406 to 449 s each on 32 vCPUs (AMD EPYC).", "LDA relaxation in VASP, 2 runs (48 atoms): 2,084 to 4,181 s each on 32 vCPUs (AMD EPYC).", "LDA forces on displaced atoms in VASP, 7 runs (48 atoms): 2,132 to 3,229 s each on 32 vCPUs (AMD EPYC, Intel Xeon).", "LDA permittivity and Born charges by perturbation theory in VASP (48 atoms): 24,838 s on 32 vCPUs (AMD EPYC).", "LDA relaxation under constant forces in VASP (48 atoms): 3,521 s on 32 vCPUs (AMD EPYC).", "LDA levels on a fine mesh in VASP (48 atoms): 385 s on 32 vCPUs (AMD EPYC).", "HSE06 single point in VASP, 3 runs (24 to 48 atoms): 648 to 2,271 s each on 32 vCPUs (AMD EPYC, Intel Xeon).", "dielectric-dependent hybrid single point in VASP (48 atoms): 1,754 s on 32 vCPUs (AMD EPYC).", "PBEsol relaxation in VASP, 6 runs (24 atoms): 154 to 585 s each on 16 vCPUs (AMD EPYC, Intel Xeon).", "PBEsol forces on displaced atoms in VASP, 9 runs (24 atoms): 512 to 931 s each on 16 vCPUs (AMD EPYC, Intel Xeon).", "r²SCAN+rVV10 relaxation in VASP, 3 runs (24 atoms): 811 to 1,492 s each on 16 vCPUs (AMD EPYC).", "PBEsol permittivity and Born charges by perturbation theory in VASP, 2 runs (24 atoms): 1,226 to 1,533 s each on 16 vCPUs (AMD EPYC).", "r²SCAN+rVV10 forces on displaced atoms in VASP, 4 runs (24 atoms): 730 to 854 s each on 16 vCPUs (Intel Xeon).", "LDA relaxation in VASP, 2 runs (24 atoms): 320 to 877 s each on 16 vCPUs (AMD EPYC).", "LDA forces on displaced atoms in VASP, 2 runs (24 atoms): 286 to 532 s each on 16 vCPUs (AMD EPYC, Intel Xeon).", "PBEsol levels on a fine mesh in VASP, 2 runs (24 atoms): 229 to 295 s each on 16 vCPUs (AMD EPYC, Intel Xeon)."]}